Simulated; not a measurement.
{"formula": "MgMn2RuC", "space_group": "P4/mmm", "property": "electric field gradients and quadrupole couplings", "method": {"name": "r²SCAN", "program": "dft", "known_error": "In our tests on 74 crystals, none a known magnet or with a U, 83 quadrupole couplings lay typically 10% from the measured ones, but small ones can be far off, and in four salts with nearly degenerate d orbitals Fe's Mössbauer splittings were mostly 1.6 to 3 times too large."}, "notes": ["The gradients are for atoms at rest. Vzz is the tensor's principal value of largest size. A coupling is the size of eQVzz/h, for the isotope's tabulated quadrupole moment Q (Stone, IAEA, INDC(NDS)-0833, 2021).", "The gradients are those of the magnetic state, whose order, uneven filling of the orbitals or slight distortion can give a site a gradient or an asymmetry that the structure's symmetry forbids. Where it makes a site's atoms differ, the largest is given. An NQR line leaves out the hyperfine field of that order, which would split it.", "The remaining notes are on the crystal's structure and ground state.", "r²SCAN can give a metal moments that are too large, or that the real one lacks, and can choose the wrong order.", "r²SCAN's large moments on Mn made several metals' volumes over 5% too large in our tests."], "caution": "Some of these results are doubtful; see the notes after them.", "structure": {"cell": {"a": 4.04, "c": 4.029}, "sites": [["Mg", "1a", 0, 0, 0], ["Mn", "2e", 0, 0.5, 0.5], ["Ru", "1c", 0.5, 0.5, 0], ["C", "1d", 0.5, 0.5, 0.5]], "relaxed_in": "r²SCAN", "starting_structure": "a calculated one from the Alexandria database"}, "values": {"sites": {"Mg": {"Vzz_1e21_V_per_m2": 0.65, "asymmetry": 0.0, "isotope": "25Mg", "quadrupole_coupling_size_MHz": 3.11, "highest_NQR_line_MHz": 0.933}, "Mn": {"Vzz_1e21_V_per_m2": -8.83, "asymmetry": 0.7, "Vzz_axis": "at right angles to c (towards a neighbouring C)", "isotope": "55Mn", "quadrupole_coupling_size_MHz": 70.4, "highest_NQR_line_MHz": 19.6}, "Ru": {"Vzz_1e21_V_per_m2": -11.8, "asymmetry": 0.0, "isotope": "101Ru", "quadrupole_coupling_size_MHz": 131, "highest_NQR_line_MHz": 39.4}, "C": {"Vzz_1e21_V_per_m2": -0.59, "asymmetry": 0.0}}}, "ground_state": {"method": "r²SCAN", "program": "dft", "energy_above_hull_meV_per_atom": 0, "magnetic_order": "antiferromagnetic"}, "notes_on_the_results": {"notes": ["By Löwdin's projections, Mn's d orbitals hold 5.66 electrons, and dxy + dx²−y² − (dxz + dyz)/2 − dz² is +0.02, with z along the axis of Vzz. These counts move charge from anions to cations, so they compare only between sites with like neighbours, and to about 0.03 electron. A positive imbalance makes Vzz more positive, but uneven p orbitals, which aren't counted, often outweigh it.", "At Mg, Ru and C, a coarser mesh of k-points may change the gradient by up to a quarter, or by 0.04 × 10²¹ V/m² where it is small."]}, "run_times": {"this_property": ["r²SCAN single point with electric field gradients, 2 runs (10 atoms, spin-polarised): 11 s (1,440 k-points) and 29 s (2,800 k-points) on 16 vCPUs.", "r²SCAN single point (10 atoms, 648 k-points, spin-polarised): 55 s on 4 vCPUs (Intel Xeon).", "Together these used 14 vCPU-minutes."]}}